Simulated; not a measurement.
{"formula": "Ba2CuReO6", "space_group": "R-3m", "property": "relaxed structure and formation energy", "method": {"name": "r²SCAN", "program": "dft", "known_error": "On oxides and halides in our tests, it missed measured formation enthalpies by 0.07 eV per atom and volumes by 1% on average. Its competing phases and elements may have used any of our builds. Put on one zero, their energies agreed within 0.13 meV per atom in nine of ten, but about one magnetic run in fifty ended in another state."}, "notes": ["The values with spin–orbit coupling rest on a further run, with no atom moved. All the others leave it out.", "The hull is built from a list of measured and predicted phases of these elements, in the same method. Most of those were relaxed by a learned potential and then loosely by DFT, which in a few left the potential's cell as it was.", "In our tests the cohesive energies of 22 transition metals missed by 0.4 eV per atom on average, and a compound carries its elements' errors in proportion.", "A label such as Ba1 counts that element's sites, in the structure's order.", "The formation energy is relative to bcc Ba, fcc Cu, hcp Re and O₂ molecules.", "Our list of phases has no other structure of this formula, so none was compared.", "r²SCAN binds monovalent Cu in oxides too weakly against divalent Cu and the metal, by about 0.1 eV for each Cu atom in our test against measurement. So it makes Cu₂O unstable against CuO and Cu, though the real one is stable.", "r²SCAN puts Cu's and Ag's filled d levels too high, so such a compound's gap is typically 0.8 to 1.5 eV too narrow, and can close."], "structure": {"cell": {"a": 5.829, "c": 28.408}, "sites": [["Ba", "6c", 0, 0, 0.1273], ["Ba", "6c", 0, 0, 0.2792], ["Cu", "6c", 0, 0, 0.394], ["Re", "3a", 0, 0, 0], ["Re", "3b", 0, 0, 0.5], ["O", "18h", 0.1512, 0.8488, 0.0391], ["O", "18h", 0.1534, 0.8466, 0.462]], "relaxed_in": "r²SCAN", "before_relaxation": {"source": "a calculated one from the Alexandria database", "space_group": "R-3m", "cell": {"a": 5.908, "c": 28.882}, "sites": [["Ba", "6c", 0, 0, 0.1274], ["Ba", "6c", 0, 0, 0.2772], ["Cu", "6c", 0, 0, 0.3905], ["Re", "3a", 0, 0, 0], ["Re", "3b", 0, 0, 0.5], ["O", "18h", 0.1509, 0.8491, 0.0393], ["O", "18h", 0.1538, 0.8462, 0.4623]]}}, "values": {"formation_energy_eV_per_atom": -2.253, "energy_above_hull_meV_per_atom": 26, "cohesive_energy_eV_per_atom": 5.51, "band_gap_eV": 0.81, "gap_is_direct": false, "least_direct_gap_eV": 0.84, "density_g_per_cm3": 7.39, "volume_Å3_per_atom": 13.93, "magnetic_order": "none", "formation_energy_with_spin_orbit_eV_per_atom": -2.246, "band_gap_with_spin_orbit_eV": 0.73, "least_direct_gap_with_spin_orbit_eV": 0.77, "dimensions_of_bonding": 3, "is_polar": false, "nearest_neighbours_Å": {"Re–O": 1.89, "Cu–O": 1.94, "Ba–O": 2.79}, "neighbours": {"Ba1": "12 O (3 at 2.85, 6 at 2.92 and 3 at 2.93 Å) [BaO₁₂ anticuboctahedron]", "Ba2": "12 O (3 at 2.79, 6 at 2.95 and 3 at 3.22 Å) [BaO₁₂ cuboctahedron]", "Cu": "6 O (3 at 1.94 and 3 at 2.48 Å) [CuO₆ octahedron, uneven bonds, angles 66 to 110°]", "Re1 and Re2": "6 O at 1.89 Å [ReO₆ octahedron]", "O1": "1 Re at 1.89 Å, 1 Cu at 1.94 Å (Re–O–Cu 162°) and 4 Ba (1 at 2.93, 2 at 2.95 and 1 at 3.22 Å)", "O2": "1 Re at 1.89 Å, 1 Cu at 2.48 Å (Re–O–Cu 86°) and 4 Ba (1 at 2.79, 1 at 2.85 and 2 at 2.92 Å)"}, "shortest_distances_of_other_pairs_Å": {"Cu–Re": 3.01, "Ba–Cu": 3.26, "Ba–Re": 3.55, "Ba–Ba": 3.96}, "lowest_mixture_of_other_formulas": [{"formula": "Ba4CuRe2O12", "space_group": "C2/m", "share_of_atoms": 0.95, "formation_energy_eV_per_atom": -2.399, "structure_is_from": "our own calculations"}, {"formula": "Cu", "share_of_atoms": 0.05}], "energy_above_that_mixture_meV_per_atom": 26}, "notes_on_the_results": {"notes": ["DFT reaches this structure both by itself and after a learned potential has taken the relaxation's first steps. No distortion of lower symmetry was looked for, except any that an order of spins or orbitals brings, so the crystal may be unstable against one.", "Through its 12 O, Ba1 shares faces with 7 Ba, 3 Cu and 4 Re, and corners with 9 Ba and 3 Cu. Through its 12 O, Ba2 shares faces with 7 Ba, 4 Cu and 3 Re, and corners with 9 Ba and 3 Re. Through its 6 O, Cu shares faces with 7 Ba and 1 Re, and corners with 3 Ba and 3 Re. Through its 6 O, Re1 shares faces with 8 Ba, and corners with 6 Cu. Through its 6 O, Re2 shares faces with 6 Ba and 2 Cu, and corners with 6 Ba.", "No moments survive from a start with parallel spins.", "The band gap is indirect, from Γ to the zone-boundary point k = (0, 0.5, 1). The least direct gap lies at the zone-boundary point k = (0, 0.5, 1). Here k is in the reciprocal axes of the conventional cell."]}, "run_times": {"relaxation_and_ground_state": ["The learned potential PET-MAD, first guess at the structure, which DFT may not use (20 atoms): 17 s on 4 vCPUs (AMD EPYC).", "r²SCAN single point, 6 runs (20 atoms): from 17 s (49 k-points) to 58 s (200 k-points) on 4 vCPUs (Intel Xeon), summing to 3.6 min.", "r²SCAN relaxation (20 atoms, 64 k-points, 6 steps): 14 s on 16 vCPUs (Intel Xeon).", "r²SCAN relaxation (20 atoms, 32 k-points, 7 steps): 20 s on 4 vCPUs (Intel Xeon).", "r²SCAN single point with band energies (20 atoms, 108 k-points, bands at 69 k-points): 21 s on 16 vCPUs (Intel Xeon).", "r²SCAN single point with band energies (20 atoms, 108 k-points, bands at 8 k-points): 20 s on 4 vCPUs (Intel Xeon).", "r²SCAN+SOC single point with band energies (20 atoms, 49 k-points, bands at 7 k-points): 16 s on 16 vCPUs (Intel Xeon).", "Together these used 32 vCPU-minutes."]}}